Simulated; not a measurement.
{"formula": "Mg3IrPt2", "space_group": "Cmmm", "property": "Mössbauer parameters", "of": {"nucleus": "193Ir"}, "method": {"name": "r²SCAN", "program": "dft", "known_error": "These runs use's own PAW data, which differ from the ground state's."}, "notes": ["Spin–orbit coupling is left out, which can move the gradients at and beside Ir and Pt. In our tests it moved some heavy elements' by next to nothing, and Bi's in Bi₂Se₃ by over half."], "caution": "Some of these results are doubtful; see the notes after them.", "structure": {"cell": {"a": 4.412, "b": 13.236, "c": 6.208}, "sites": [["Mg", "4k", 0, 0, 0.2448], ["Mg", "8n", 0, 0.3321, 0.2446], ["Ir", "4i", 0, 0.1664, 0], ["Pt", "2b", 0.5, 0, 0], ["Pt", "2c", 0.5, 0, 0.5], ["Pt", "4j", 0, 0.1655, 0.5]], "relaxed_in": "r²SCAN", "starting_structure": "a guess, made by putting other elements into another crystal's structure, and relaxing or resizing it with learned potentials"}, "values": {"sites": {"Ir": {"isomer_shift_mm_per_s": -0.43, "quadrupole_splitting_mm_per_s": 0.23}}}, "ground_state": {"method": "r²SCAN", "program": "dft", "energy_above_hull_meV_per_atom": 18, "magnetic_order": "none"}, "notes_on_the_results": {"notes": ["The parameters are for atoms at rest. Velocities are for the γ ray of 73 keV. The splitting has the sign of eQVzz, for the ground level's tabulated quadrupole moment Q of +751 mb (Stone, IAEA, INDC(NDS)-0833, 2021).", "At Ir, a coarser mesh of k-points changes the quadrupole splitting by 0.08 mm/s.", "So its gradient, in 10²¹ V/m², isn't given as a value: Vzz = +1.50 along c and η = 0.28.", "By Löwdin's projections in the DFT code, Ir's d orbitals hold 8.65 electrons, and dxy + dx²−y² − (dxz + dyz)/2 − dz² is −0.01, with z along the axis of Vzz. These counts move charge from anions to cations, so they compare only between sites with like neighbours, and to about 0.03 electron. A positive imbalance makes Vzz more positive, but uneven p orbitals, which aren't counted, often outweigh it.", "The isomer shift is against Ir metal, from the density at the nucleus by a straight line that is fitted to the measured shifts of 7 sites. So few sites make the known error itself unsure, and five of them are complex ions, which we calculated in salts of our own choice."]}, "run_times": {"this_property": ["r²SCAN single point with electric field gradients (12 atoms, 1,050 k-points): 83 s on 4 vCPUs (Intel Xeon).", "r²SCAN single point with electric field gradients on a coarser k-mesh as a check (12 atoms, 480 k-points): 33 s on 4 vCPUs (Intel Xeon).", "r²SCAN single point (12 atoms, 480 k-points): 39 s on 4 vCPUs (AMD EPYC).", "Together these used 10 vCPU-minutes."]}}